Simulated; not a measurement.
{"formula": "C9H6N12S4Zn4", "space_group": "R3m", "property": "spin–orbit splittings at the band edges", "method": {"name": "r²SCAN with spin–orbit coupling", "program": "dft", "known_error": "In our tests on 11 semiconductors with no atom heavier than tellurium, r²SCAN's split-off energies were typically 5% under the measured ones (in Carrier and Wei, arXiv:cond-mat/0403409), while its gaps are usually too narrow, and its spin splittings have had only one test against measurement (Sakano et al., arXiv:1205.3005)."}, "notes": ["The bands, and so the gap, were made self-consistent with spin–orbit coupling, with no atom moved.", "The remaining notes are on the crystal's structure and ground state.", "The gap in r²SCAN+rVV10 is typically 20 to 30% too narrow, by our tests."], "values": {"r²SCAN_gap_without_the_coupling_eV": 3.96, "r²SCAN_gap_with_the_coupling_eV": 3.95, "valence_top_at": "Γ", "conduction_bottom_at": "Γ", "valence_spin_splitting_meV": 0, "valence_spin_splitting_coefficient_α_eV_Å": "under 0.05", "conduction_spin_splitting_meV": 0}, "structure": {"cell": {"a": 13.964, "c": 8.089}, "sites": [["Zn", "3a", 0, 0, 0], ["Zn", "9b", 0.0812, 0.9188, 0.4363], ["C", "9b", 0.1228, 0.8772, 0.8883], ["C", "18c", 0.1113, 0.3744, 0.2948], ["N", "9b", 0.0763, 0.9237, 0.9304], ["N", "9b", 0.1561, 0.8439, 0.3381], ["N", "18c", 0.1856, 0.4692, 0.2292], ["H", "18c", 0.0257, 0.3508, 0.3121], ["S", "3a", 0, 0, 0.2904], ["S", "9b", 0.1862, 0.8138, 0.8251]], "relaxed_in": "r²SCAN+rVV10", "starting_structure": "a measured one from the Crystallography Open Database"}, "ground_state": {"method": "r²SCAN+rVV10", "program": "dft", "energy_above_hull_meV_per_atom": 216, "magnetic_order": "none"}, "notes_on_the_results": {"notes": ["Without the coupling, neither edge is a threefold level that lies clear of the other bands, so no split-off energy is given.", "Spins at the valence edge: the band's two branches lie within 1 meV of each other. Near Γ they have no splitting that is linear in k, or one with a coefficient under 0.05 eV Å. The fit gives about 0.010, which is too small to be resolved here.", "Spins at the conduction edge: the band's two branches lie within 1 meV of each other. At Γ the level is fourfold, or nearly, so no one linear coefficient describes it."]}, "run_times": {"this_property": ["r²SCAN single point (35 atoms, 3×3×3 k-mesh): 18 s on 4 vCPUs (AMD EPYC).", "r²SCAN single point (35 atoms, 5×5×5 k-mesh): 13 s on 16 vCPUs (AMD EPYC).", "r²SCAN single point with band energies (35 atoms, 3×3×3 k-mesh, bands at 37 k-points): 18 s on 16 vCPUs (AMD EPYC).", "r²SCAN single point with band energies (35 atoms, 3×3×3 k-mesh, bands at 3 k-points): 21 s on 4 vCPUs (AMD EPYC).", "r²SCAN+SOC single point with band energies (35 atoms, 3×3×3 k-mesh, with a search for the band edges over many further k-points): 61 s on 16 vCPUs (AMD EPYC).", "Together these used 27 vCPU-minutes."]}}